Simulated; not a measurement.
{"formula": "Cd(C4H3N2Cl)2(SCN)2", "space_group": "P-1", "property": "orbital make-up of the electronic states", "method": {"name": "r²SCAN+rVV10, with Löwdin's projections of the states", "program": "our DFT code", "known_error": "In our tests on 61 crystals, our DFT code and VASP agreed within 0.05 eV on a centre and 1 point on a share nine times in ten, but another choice of orbitals often changes a share by 10 to 60% of itself, and typically moves a centre by 0.1 eV, or by 0.3 for an early metal's d and 0.7 for a metal's p."}, "notes": ["Our DFT code projects the states on free atoms' orbitals, made orthogonal by Löwdin's method, and our own script averages over energy, so counts and shares are approximate.", "A shell's centre is the mean energy of the middle 80% of its filled states, over all its element's atoms, and its marks are the means around their 10% and 90% points. Its count includes its share of the bonds, so a formally empty shell has one too.", "What a shell has below the lowest energy that is counted, as in the 2s bands of N, O and F, is left out, so its count can be short.", "In our tests against measurement (in arXiv:1505.05245 and arXiv:2007.11150), r²SCAN put the d states of Zn and Cd 1.6 to 3.2 eV too high.", "Energies are from the valence-band top, and states are counted down to −12 eV, or −17 for Cd 4d. A shell may have gaps between its marks, so its centre is a mean and needn't be a level. Weight in a distant band can pull a mark far out, and the centre too.", "The shares of the highest filled and the lowest empty state are means over any states that are degenerate with them. Those within 0.3 eV can differ, since a flatter band nearby can outweigh that state.", "The rest of the states lies in shells that aren't named, such as most elements' outer s, or in no orbital, as between the atoms. Most metals' empty p shells aren't projected on, so their neighbours' counts and shares take in part of that weight.", "The remaining notes are on the crystal's structure and ground state.", "The gap in r²SCAN+rVV10 is typically 20 to 30% too narrow, by our tests."], "values": {"filled_shells": {"Cd 4d": {"electrons_per_atom": 10.0, "centre_eV": -6.85, "lower_mark_eV": -7.6, "upper_mark_eV": -5.3}, "C 2p": {"electrons_per_atom": 2.4, "centre_eV": -5.22, "lower_mark_eV": -9.1, "upper_mark_eV": -1.5}, "N 2p": {"electrons_per_atom": 3.6, "centre_eV": -3.92, "lower_mark_eV": -8.6, "upper_mark_eV": -0.7}, "H 1s": {"electrons_per_atom": 0.6, "centre_eV": -6.21, "lower_mark_eV": -9.0, "upper_mark_eV": -3.5}, "S 3p": {"electrons_per_atom": 4.3, "centre_eV": -1.8, "lower_mark_eV": -5.8, "upper_mark_eV": -0.1}, "Cl 3p": {"electrons_per_atom": 5.0, "centre_eV": -3.34, "lower_mark_eV": -6.8, "upper_mark_eV": -1.5}}, "shares_within_0.3_eV_of_the_valence_band_top_percent": {"S 3p": 63, "N 2p": 28, "C 2p": 3, "Cd 4d": 2, "Cl 3p": 1, "the rest": 3}, "shares_within_0.3_eV_of_the_conduction_band_bottom_percent": {"N 2p": 54, "C 2p": 40, "Cl 3p": 1, "the rest": 5}, "shares_of_the_highest_filled_state_percent": {"S 3p": 62, "N 2p": 28, "Cd 4d": 3, "C 2p": 2, "Cl 3p": 1, "H 1s": 1, "the rest": 3}, "shares_of_the_lowest_empty_state_percent": {"N 2p": 55, "C 2p": 38, "S 3p": 1, "Cl 3p": 1, "the rest": 5}}, "structure": {"cell": {"a": 5.637, "b": 6.65, "c": 11.056, "alpha": 77.33, "beta": 81.14, "gamma": 73.01}, "sites": [["Cd", "1a", 0, 0, 0], ["C", "2i", 0.0388, 0.5843, 0.2246], ["C", "2i", 0.1152, 0.4401, 0.3325], ["C", "2i", 0.3053, 0.7703, 0.2501], ["C", "2i", 0.3727, 0.6264, 0.3586], ["C", "2i", 0.406, 0.2247, 0.066], ["N", "2i", 0.1356, 0.75, 0.1848], ["N", "2i", 0.2438, 0.2086, 0.0167], ["N", "2i", 0.2756, 0.4604, 0.4006], ["H", "2i", 0.0957, 0.4337, 0.8299], ["H", "2i", 0.3858, 0.9037, 0.2163], ["H", "2i", 0.5052, 0.6459, 0.4138], ["S", "2i", 0.3717, 0.7559, 0.8627], ["Cl", "2i", -0.0048, 0.2205, 0.3795]], "relaxed_in": "r²SCAN+rVV10", "starting_structure": "a measured one from the Crystallography Open Database"}, "ground_state": {"method": "r²SCAN+rVV10", "program": "our DFT code", "energy_above_hull_meV_per_atom": 349, "magnetic_order": "none"}, "notes_on_the_results": {"notes": ["The remaining notes are on the crystal's structure and ground state.", "Its volume ends 5% smaller than in the measured structure from which it began. The calculation leaves out thermal and zero-point expansion."]}, "run_times": {"this_property": ["Our DFT code, r²SCAN+rVV10 single point with density of states (27 atoms, 60 k-points, 594-point k-mesh for the density of states): 65 s on 16 vCPUs (AMD EPYC)."]}}